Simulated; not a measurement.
{"material": "amorphous Hf₇₁La₂₃Al₆ oxynitride with 36% N", "family": "amorphous high-κ oxides", "design": {"base": "Hf", "second": "Al", "second_percent": 6, "third": "La", "third_percent": 23, "fourth": null, "fourth_percent": 0, "nitrogen": 36}, "nominal_atomic_percent": {"Al": 2.33, "Hf": 27.6, "La": 8.94, "N": 22.0, "O": 39.12}, "method": "One cell of this glass, which learned potentials quenched from the melt and DFT then relaxed. One cell's values scatter about the glass's. Springs kept the hot anions from pairing. So fast a quench leaves more disorder than a real glass has, and the composition may really crystallise or unmix. VASP then calculated the cells in r²SCAN+rVV10 at one k-point, without spin. A learned potential proposes how the ions follow a strain or a field, and directions in which it slides are pinned. That can leave one cell's modulus a fifth too high. The moduli are Voigt's averages, an upper bound. Neighbours are counted within 1.32 times the cation's usual distance to its three nearest anions, and their means are over the cations. The mean bond length averages each kind of bond's median. The formation energy is from the elements' crystals and molecules, with no correction. The electrons' responses are plain r²SCAN's. The spectrum is of independent electrons on a finer mesh, with the empty bands raised by HSE06's shift. Tauc's line is fitted where α is 30,000 to 200,000 per cm, and no gap is given where it ends well below the cells' lowest transitions. The index is at 633 nm, from ε∞ in a finite field, with that spectrum's dispersion.", "check_against_measurements": {"summary": "Against measurements on dense films and bulk glasses of oxides and oxynitrides, this method's mean error, and its root-mean-square error in a change, were: density 1% low and 5% (45 cases); Young's modulus 18% low and 21% (29 cases); index 1% high and 3% (34 cases); dielectric constant κ 3% low and 37% (76 cases); Tauc gap 13% low and 23% (31 cases, and 1 with no value). Over amorphous materials of all sorts, they were 1% high and 2% for 50 bond lengths, and 1% high and 13% for 53 coordination numbers. No formation energy or thermal conductivity was compared.", "properties": {"density": {"bar": "met", "least_change_taken_as_resolved": "12%"}, "Young's modulus": {"bar": "missed, with an error in a change of 21% (23% among films), against a bar of 11% and 64% for predicting no change", "least_change_taken_as_resolved": "26%"}, "refractive index": {"bar": "missed, with an error in a change of 4.1% among films, against a bar of 3.5% and 19% for predicting no change", "least_change_taken_as_resolved": "7%"}, "dielectric constant κ": {"bar": "missed, with an error in a change of 37% (45% among films), against a bar of 15% and 90% for predicting no change", "least_change_taken_as_resolved": "57%"}, "Tauc gap": {"bar": "missed, with an error in a change of 23%, against a bar of 9% and 39% for predicting no change", "least_change_taken_as_resolved": "26%"}, "mean bond length": {"bar": "missed, with an error in a change of 2.7% among films, against a bar of 2% and 22% for predicting no change", "least_change_taken_as_resolved": "4%"}, "mean coordination number": {"bar": "missed, with an error in a change of 13% (15% among films), against a bar of 10% and 69% for predicting no change", "least_change_taken_as_resolved": "17%"}}}, "atoms_in_the_cell": {"Al": 3, "Hf": 27, "La": 9, "N": 22, "O": 39}, "density_g_per_cm3": 8.55, "youngs_modulus_gpa": 130.813, "mean_coordination": 6.0, "mean_bond_length_angstrom": 2.229, "formation_energy_ev_per_atom": -2.943, "bulk_modulus_gpa": 134.146, "shear_modulus_gpa": 48.903, "failures": [], "structure_from_the_learned_potential": {"cubic_cell_side_angstrom": 11.133, "positions_angstrom": {"Al": [[10.871, 7.869, 0.203], [6.488, 9.788, 2.914], [2.194, 8.488, 9.889]], "Hf": [[8.338, 0.095, 8.436], [7.237, 5.942, 3.307], [5.805, 1.894, 4.287], [9.126, 8.105, 8.859], [1.771, 8.496, 2.058], [5.84, 5.363, 6.141], [3.235, 6.239, 4.091], [0.372, 8.001, 5.323], [6.781, 2.107, 10.451], [5.049, 7.47, 1.682], [2.351, 5.253, 0.7], [5.079, 4.072, 1.678], [0.232, 9.942, 7.821], [9.139, 6.143, 6.437], [2.349, 2.99, 2.873], [9.289, 10.477, 0.286], [0.254, 0.111, 2.422], [5.988, 2.62, 7.517], [3.488, 0.296, 8.702], [3.079, 3.168, 6.28], [8.919, 3.876, 8.676], [0.024, 5.648, 2.842], [3.688, 3.075, 9.983], [6.303, 9.537, 10.573], [6.434, 8.996, 6.602], [3.159, 8.371, 7.168], [9.051, 8.352, 2.398]], "La": [[0.851, 5.616, 8.402], [3.119, 11.102, 5.041], [8.122, 5.881, 0.204], [10.988, 2.417, 6.221], [8.912, 2.553, 2.188], [4.946, 6.011, 9.418], [4.015, 0.531, 1.198], [8.778, 10.843, 4.836], [0.61, 2.419, 10.865]], "N": [[9.03, 8.126, 0.016], [4.342, 2.805, 3.269], [2.173, 9.741, 8.57], [7.806, 2.11, 8.38], [9.254, 5.978, 8.858], [9.929, 10.142, 9.317], [5.168, 1.638, 9.169], [2.164, 4.999, 2.951], [2.136, 4.517, 9.915], [0.731, 6.608, 1.102], [6.984, 7.777, 2.444], [4.208, 5.922, 0.64], [10.263, 0.993, 0.908], [9.212, 6.179, 2.413], [7.502, 6.011, 5.27], [8.234, 10.255, 2.252], [5.141, 5.804, 3.192], [2.605, 1.317, 10.157], [3.194, 3.305, 0.921], [7.564, 0.144, 10.508], [11.008, 9.336, 1.415], [10.616, 8.108, 7.221]], "O": [[7.274, 9.268, 8.773], [2.983, 7.222, 8.858], [1.963, 2.217, 4.76], [5.454, 9.636, 1.379], [1.411, 4.035, 6.763], [10.039, 8.861, 4.179], [2.289, 7.097, 5.907], [10.632, 6.115, 5.074], [5.928, 1.952, 1.152], [5.103, 7.273, 6.978], [6.623, 4.686, 7.911], [6.152, 7.49, 10.776], [1.953, 10.21, 3.111], [2.467, 1.285, 7.17], [0.519, 7.867, 9.777], [2.822, 8.694, 0.368], [7.765, 1.709, 3.987], [9.401, 4.14, 6.681], [6.282, 3.468, 5.6], [4.636, 10.128, 9.88], [1.743, 1.3, 1.855], [10.136, 0.278, 6.951], [6.774, 9.295, 4.69], [7.306, 10.86, 6.749], [7.144, 4.327, 2.005], [4.787, 1.569, 6.058], [11.073, 3.713, 2.122], [8.42, 3.487, 10.72], [1.222, 7.308, 3.601], [10.523, 1.059, 3.934], [5.288, 0.025, 3.527], [3.889, 4.933, 5.529], [8.045, 7.814, 7.065], [3.62, 8.019, 3.013], [5.576, 3.96, 10.61], [1.527, 9.612, 6.006], [4.455, 9.844, 6.715], [10.749, 3.185, 8.821], [4.183, 3.766, 7.925]]}}, "structure_relaxed_by_dft": {"cubic_cell_side_angstrom": 11.122, "positions_angstrom": {"Al": [[10.863, 7.873, 0.201], [6.482, 9.749, 2.923], [2.211, 8.506, 9.891]], "Hf": [[8.344, 0.104, 8.406], [7.208, 5.918, 3.298], [5.766, 1.875, 4.25], [9.094, 8.076, 8.85], [1.77, 8.484, 2.07], [5.839, 5.353, 6.173], [3.226, 6.249, 4.091], [0.372, 8.004, 5.334], [6.779, 2.11, 10.448], [5.036, 7.485, 1.662], [2.335, 5.287, 0.661], [5.035, 4.066, 1.692], [0.233, 9.915, 7.858], [9.116, 6.116, 6.422], [2.259, 3.001, 2.843], [9.271, 10.482, 0.281], [0.237, 0.098, 2.437], [6.021, 2.578, 7.478], [3.492, 0.311, 8.65], [3.144, 3.183, 6.211], [8.939, 3.855, 8.663], [0.029, 5.66, 2.903], [3.695, 3.071, 9.958], [6.287, 9.542, 10.552], [6.429, 8.995, 6.621], [3.162, 8.361, 7.16], [9.036, 8.336, 2.375]], "La": [[0.888, 5.628, 8.317], [3.105, 11.094, 5.029], [8.088, 5.85, 0.189], [11.06, 2.371, 6.261], [8.945, 2.605, 2.243], [4.913, 5.987, 9.405], [3.955, 0.478, 1.19], [8.745, 10.842, 4.804], [0.615, 2.369, 10.838]], "N": [[9.015, 8.112, 0.039], [4.286, 2.799, 3.272], [2.192, 9.741, 8.558], [7.81, 2.103, 8.397], [9.266, 5.96, 8.872], [9.919, 10.118, 9.337], [5.168, 1.646, 9.134], [2.177, 5.029, 2.928], [2.219, 4.592, 9.839], [0.715, 6.622, 1.131], [6.975, 7.774, 2.455], [4.193, 5.928, 0.627], [10.234, 1.012, 0.933], [9.195, 6.133, 2.413], [7.489, 5.983, 5.261], [8.23, 10.245, 2.298], [5.124, 5.786, 3.156], [2.595, 1.319, 10.117], [3.119, 3.319, 0.893], [7.559, 0.154, 10.506], [11.003, 9.343, 1.416], [10.584, 8.089, 7.22]], "O": [[7.262, 9.305, 8.745], [2.997, 7.247, 8.867], [1.978, 2.209, 4.742], [5.466, 9.629, 1.367], [1.464, 4.031, 6.727], [10.066, 8.88, 4.151], [2.259, 7.051, 5.954], [10.614, 6.12, 5.058], [5.812, 1.918, 1.104], [5.093, 7.265, 6.989], [6.694, 4.648, 7.893], [6.128, 7.496, 10.748], [1.983, 10.232, 3.075], [2.416, 1.289, 7.14], [0.534, 7.895, 9.771], [2.839, 8.693, 0.388], [7.739, 1.735, 3.963], [9.447, 4.124, 6.67], [6.218, 3.455, 5.573], [4.617, 10.151, 9.884], [1.7, 1.295, 1.814], [10.11, 0.253, 6.975], [6.782, 9.258, 4.709], [7.269, 10.89, 6.732], [7.102, 4.285, 1.993], [4.753, 1.55, 6.033], [0.003, 3.675, 2.313], [8.437, 3.49, 10.711], [1.253, 7.306, 3.629], [10.514, 1.062, 3.961], [5.267, 11.109, 3.539], [3.904, 4.959, 5.516], [7.998, 7.75, 7.101], [3.624, 8.022, 3.017], [5.57, 3.957, 10.609], [1.542, 9.578, 6.016], [4.458, 9.835, 6.699], [10.77, 3.138, 8.796], [4.235, 3.769, 7.881]]}}, "run_times": ["melt and quench on the learned potential PET-MAD-S 1.6 (with VASP's single points, to correct its pressure), 6 runs (98 to 103 atoms): 3,793 to 6,126 s each on 4 vCPUs (AMD EPYC, Intel Xeon).", "r²SCAN+rVV10 relaxation in VASP, 6 runs (98 to 103 atoms): 527 to 1,661 s each on 16 vCPUs (AMD EPYC, Intel Xeon).", "r²SCAN response to a field in VASP, 4 runs (98 to 103 atoms): 1,988 to 3,196 s each on 16 vCPUs (AMD EPYC, Intel Xeon).", "r²SCAN+rVV10 force constants in VASP, 4 runs (98 to 103 atoms): 660 to 1,588 s each on 16 vCPUs (AMD EPYC).", "r²SCAN+rVV10 elastic constants in VASP, 6 runs (98 to 103 atoms): 1,283 to 2,270 s each on 16 vCPUs (AMD EPYC, Intel Xeon).", "HSE06 levels in VASP, 4 runs (98 to 103 atoms): 335 to 883 s each on 16 vCPUs (AMD EPYC, Intel Xeon).", "r²SCAN optical spectrum in VASP, 4 runs (98 to 103 atoms): 786 to 1,703 s each on 16 vCPUs (AMD EPYC, Intel Xeon).", "r²SCAN response to a field in VASP (again, by damped steps, as the Born charges had missed their sum rule) (103 atoms): 3,430 s on 16 vCPUs (AMD EPYC)."]}